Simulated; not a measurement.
{"material": "amorphous Si₀.₉Al₀.₁O₁.₆₇N₀.₁₉ on InP", "family": "amorphous insulators on silicon, germanium and other cubic channels", "design": {"channel": "InP", "host": "Si", "guest": "Al", "share": 0.1, "nitrogen": 0.1}, "what": "one periodic stack of amorphous Si₀.₉Al₀.₁O₁.₆₇N₀.₁₉ and InP(001), with two interfaces", "formula": "Al6In48N12O107P40Si52", "method": "A stack is periodic, with two abrupt interfaces on InP(001), and has no native oxide, interlayer, hydrogen or fixed charge. Both of the channel's faces end in In. The insulator has just enough extra anions to take the electrons of the faces' cut bonds. The insulator was melted and quenched between the faces by the learned potential PET-MAD, with every mass set to 25 u, under restraints that keep the channel whole, its back bonds free of anions, the anions apart and the film unpolarised. Then r²SCAN relaxed it for up to about eight steps at one k-point, with the channel's inner planes held, and lined up the two sides by the potentials at their atoms. The insulator's edges are medians over 6 cells of the glass alone, which PET-MAD quenched and r²SCAN relaxed. They are from PBE0 with 1/ε∞ of exact exchange, in one snapshot of PET-MAD's zero-point and 300 K vibrations. The channel's edges are HSE06's at r²SCAN's lattice, with the valence edge raised as spin–orbit coupling raises r²SCAN's. The code is our DFT code, but for the channel's lattice and spin–orbit shift and the glass's ε∞, which are VASP's.", "check_against_measurements": {"summary": "This method failed its check, against internal photoemission from one group on 12 channels and photoemission from seven groups on silicon. Between channels, a change in the insulator's conduction edge over the channel's valence edge was 0.68 eV off (root mean square), where 0.5 was allowed and predicting no change gives 0.70. A change of insulator was 0.69 eV off for electrons, against 0.64, and 0.87 for holes, against 0.92. Without silica, both were about twice as far off as predicting no change. Against internal photoemission, the conduction edges of insulators other than silica lay 0.5 eV too low on silicon, on average, and 0.5 eV too high on germanium. Barriers for holes were 0.7 eV too high on average, and Al₂O₃'s and HfO₂'s on silicon 0.9 to 2.3 eV too high. Nine of the alloy channels weren't compared, SiGe among them. The channel's gap, which the barrier for electrons subtracts, is unchecked, as are the density, the permittivity and the bonds.", "properties": {}}, "caveats": ["The potential feels no long-range field, and it sets where the ions near the interface end up, and so the interface's dipole. Melting eight pairs again in r²SCAN moved their mean barriers by up to 0.7 eV, and the standard errors leave that out.", "A stack has a gap if r²SCAN gives it over 0.3 eV at its one k-point. The others are averaged in, and the mean is unsound if they are the majority.", "By our own rule, a cell is partly crystallised if its cations' strongest Bragg peak is over half a perfect crystal's. Glassy ones have 0.15 to 0.4 of it, and some lie between.", "The hybrid's gaps of these glasses can miss those of real films by about 2 eV either way. Silica's is 9.9 eV against a measured 8.9 (Afanas'ev and Stesmans, 2000)."], "this_stack": {"electron_barrier_ev": 5.256, "hole_barrier_ev": 1.508, "r2scan_gap_at_one_k_point_ev": 0.171}, "mean_of_all_stacks": {"electron_barrier_ev": 4.374, "hole_barrier_ev": 2.39, "percent_with_a_gap": 50.0}, "partly_crystallised": false, "strongest_bragg_peak_of_the_cations": 0.181, "mean_atom_of_the_channel_faces": {"bonds_to_insulator_anions": 2.375, "bonds_to_insulator_cations": 0.188, "bonds_along_the_face": 0.0, "share_with_under_four_bonds": 0.125}, "largest_force_left_ev_angstrom": 0.087, "quench_ps": 13.8, "structure_from_learned_potential": {"lattice_angstrom": [[11.81, 0.0, 0.0], [0.0, 11.81, 0.0], [0.0, 0.0, 33.168]], "sites_fractional": [["In", 0.008, 0.9779, 0.4567], ["In", 0.265, 0.2776, 0.4419], ["In", 0.0253, 0.5149, 0.4508], ["In", 0.2235, 0.754, 0.4437], ["In", 0.5168, 0.0104, 0.4408], ["In", 0.7635, 0.2517, 0.4452], ["In", 0.4989, 0.4998, 0.4397], ["In", 0.7765, 0.7759, 0.4336], ["P", 0.1242, 0.3841, 0.3988], ["P", 0.3837, 0.1385, 0.4021], ["P", 0.1262, 0.8938, 0.398], ["P", 0.3779, 0.6408, 0.401], ["P", 0.633, 0.3748, 0.4009], ["P", 0.8955, 0.1252, 0.4041], ["P", 0.6265, 0.8793, 0.3956], ["P", 0.893, 0.6293, 0.4005], ["In", 0.0028, 0.252, 0.3563], ["In", 0.2589, 0.0107, 0.3555], ["In", 0.0083, 0.7591, 0.354], ["In", 0.2555, 0.5077, 0.3564], ["In", 0.5075, 0.2569, 0.3546], ["In", 0.7633, 0.0138, 0.3566], ["In", 0.5004, 0.7516, 0.354], ["In", 0.7559, 0.5049, 0.3565], ["P", 0.125, 0.125, 0.3115], ["P", 0.375, 0.375, 0.3115], ["P", 0.125, 0.625, 0.3115], ["P", 0.375, 0.875, 0.3115], ["P", 0.625, 0.125, 0.3115], ["P", 0.875, 0.375, 0.3115], ["P", 0.625, 0.625, 0.3115], ["P", 0.875, 0.875, 0.3115], ["In", 0.0, 0.0, 0.267], ["In", 0.25, 0.25, 0.267], ["In", 0.0, 0.5, 0.267], ["In", 0.25, 0.75, 0.267], ["In", 0.5, 0.0, 0.267], ["In", 0.75, 0.25, 0.267], ["In", 0.5, 0.5, 0.267], ["In", 0.75, 0.75, 0.267], ["P", 0.125, 0.375, 0.2225], ["P", 0.375, 0.125, 0.2225], ["P", 0.125, 0.875, 0.2225], ["P", 0.375, 0.625, 0.2225], ["P", 0.625, 0.375, 0.2225], ["P", 0.875, 0.125, 0.2225], ["P", 0.625, 0.875, 0.2225], ["P", 0.875, 0.625, 0.2225], ["In", 0.0, 0.25, 0.178], ["In", 0.25, 0.0, 0.178], ["In", 0.0, 0.75, 0.178], ["In", 0.25, 0.5, 0.178], ["In", 0.5, 0.25, 0.178], ["In", 0.75, 0.0, 0.178], ["In", 0.5, 0.75, 0.178], ["In", 0.75, 0.5, 0.178], ["P", 0.125, 0.125, 0.1335], ["P", 0.375, 0.375, 0.1335], ["P", 0.125, 0.625, 0.1335], ["P", 0.375, 0.875, 0.1335], ["P", 0.625, 0.125, 0.1335], ["P", 0.875, 0.375, 0.1335], ["P", 0.625, 0.625, 0.1335], ["P", 0.875, 0.875, 0.1335], ["In", 0.0032, 0.9978, 0.091], ["In", 0.25, 0.2535, 0.09], ["In", 0.0045, 0.497, 0.0898], ["In", 0.2634, 0.7361, 0.0905], ["In", 0.5094, 0.9922, 0.0888], ["In", 0.7455, 0.2553, 0.0896], ["In", 0.4909, 0.5057, 0.0883], ["In", 0.7421, 0.7572, 0.087], ["P", 0.1397, 0.393, 0.0409], ["P", 0.383, 0.1263, 0.051], ["P", 0.1386, 0.8709, 0.0539], ["P", 0.3904, 0.6368, 0.0396], ["P", 0.6165, 0.3783, 0.0444], ["P", 0.8728, 0.1271, 0.0484], ["P", 0.626, 0.8804, 0.0321], ["P", 0.8777, 0.6269, 0.0468], ["In", 0.0312, 0.23, 0.0148], ["In", 0.282, 0.9817, 0.0083], ["In", 0.9971, 0.7685, 0.0109], ["In", 0.2398, 0.5561, 0.9939], ["In", 0.5087, 0.2324, 0.0027], ["In", 0.7589, 0.0244, 0.9935], ["In", 0.4849, 0.8022, 0.9751], ["In", 0.7359, 0.5146, 0.0071], ["O", 0.1509, 0.769, 0.8262], ["Si", 0.5335, 0.3309, 0.8724], ["Si", 0.0535, 0.2645, 0.6729], ["O", 0.8126, 0.0355, 0.5312], ["Si", 0.5907, 0.7666, 0.5763], ["O", 0.1422, 0.9217, 0.9523], ["O", 0.4862, 0.6943, 0.928], ["Al", 0.4818, 0.541, 0.8082], ["Si", 0.6141, 0.3474, 0.6554], ["O", 0.8681, 0.5055, 0.6431], ["O", 0.4578, 0.0753, 0.5409], ["Si", 0.9665, 0.7258, 0.7215], ["Si", 0.1091, 0.63, 0.6523], ["Si", 0.4919, 0.9499, 0.5243], ["O", 0.8923, 0.5334, 0.4901], ["O", 0.8937, 0.0258, 0.6664], ["O", 0.4072, 0.0732, 0.6169], ["O", 0.6273, 0.146, 0.7837], ["O", 0.0547, 0.1244, 0.8008], ["Si", 0.4199, 0.3056, 0.7118], ["Si", 0.751, 0.6065, 0.9279], ["O", 0.8067, 0.4816, 0.9436], ["O", 0.3257, 0.8676, 0.6155], ["O", 0.2043, 0.3469, 0.7662], ["O", 0.6014, 0.8038, 0.8738], ["O", 0.0189, 0.0321, 0.5833], ["Si", 0.4173, 0.9262, 0.7177], ["Si", 0.1999, 0.7938, 0.9501], ["Si", 0.9734, 0.2978, 0.5842], ["O", 0.8328, 0.1024, 0.8108], ["Si", 0.8326, 0.4258, 0.7644], ["O", 0.2412, 0.0747, 0.5621], ["O", 0.2578, 0.6514, 0.5813], ["O", 0.3653, 0.2604, 0.578], ["O", 0.1021, 0.2837, 0.567], ["Si", 0.2887, 0.4663, 0.7607], ["O", 0.9672, 0.4294, 0.7681], ["Si", 0.9075, 0.1391, 0.912], ["O", 0.802, 0.327, 0.4977], ["Si", 0.9549, 0.0564, 0.824], ["O", 0.9861, 0.2895, 0.6315], ["O", 0.9106, 0.8191, 0.6924], ["O", 0.6627, 0.172, 0.9807], ["Si", 0.9137, 0.0906, 0.7088], ["O", 0.2285, 0.7737, 0.9033], ["O", 0.6456, 0.4834, 0.6606], ["Si", 0.4965, 0.5565, 0.5299], ["O", 0.3909, 0.7933, 0.7272], ["O", 0.6644, 0.5889, 0.8889], ["Si", 0.3482, 0.5182, 0.6727], ["Si", 0.759, 0.1653, 0.7755], ["N", 0.3141, 0.9951, 0.6877], ["O", 0.5653, 0.0584, 0.9167], ["N", 0.0665, 0.5504, 0.6091], ["N", 0.3585, 0.4356, 0.715], ["Si", 0.2566, 0.1277, 0.6945], ["O", 0.8979, 0.2031, 0.5622], ["O", 0.4363, 0.62, 0.6818], ["O", 0.0153, 0.8028, 0.8866], ["Si", 0.2837, 0.2331, 0.7765], ["Si", 0.1543, 0.5734, 0.5676], ["O", 0.1882, 0.5883, 0.4655], ["Si", 0.3953, 0.1358, 0.8463], ["O", 0.9272, 0.8127, 0.538], ["O", 0.9369, 0.9268, 0.9842], ["N", 0.2047, 0.4654, 0.535], ["O", 0.7842, 0.3, 0.7753], ["O", 0.4911, 0.9085, 0.6675], ["O", 0.6321, 0.3034, 0.9061], ["O", 0.1762, 0.9439, 0.7792], ["O", 0.748, 0.3111, 0.6582], ["O", 0.0174, 0.4488, 0.9239], ["N", 0.7676, 0.5235, 0.7955], ["O", 0.9609, 0.0897, 0.8716], ["O", 0.9006, 0.6847, 0.832], ["O", 0.6877, 0.6437, 0.9685], ["O", 0.3552, 0.0794, 0.8896], ["Si", 0.3772, 0.9618, 0.6428], ["O", 0.5791, 0.5324, 0.4922], ["Si", 0.937, 0.0799, 0.5467], ["Si", 0.279, 0.5192, 0.495], ["Si", 0.6048, 0.8243, 0.6663], ["O", 0.5984, 0.7447, 0.7052], ["N", 0.1533, 0.8618, 0.5531], ["Si", 0.365, 0.1236, 0.574], ["Si", 0.4804, 0.6866, 0.722], ["N", 0.9119, 0.4215, 0.5662], ["O", 0.8235, 0.9182, 0.4659], ["Si", 0.8457, 0.7759, 0.5751], ["O", 0.8416, 0.4407, 0.8694], ["Al", 0.2171, 0.7877, 0.5978], ["O", 0.5122, 0.2077, 0.853], ["Si", 0.0465, 0.0037, 0.9714], ["Si", 0.7773, 0.4448, 0.6711], ["O", 0.4629, 0.4467, 0.5563], ["O", 0.8871, 0.2735, 0.9182], ["O", 0.5873, 0.4229, 0.8382], ["Si", 0.925, 0.532, 0.5999], ["Si", 0.0879, 0.8479, 0.7934], ["O", 0.9563, 0.2183, 0.7031], ["Si", 0.8952, 0.4143, 0.5143], ["O", 0.7984, 0.1002, 0.7345], ["Si", 0.1292, 0.7341, 0.8721], ["O", 0.7887, 0.084, 0.9261], ["O", 0.0729, 0.8041, 0.4781], ["O", 0.8738, 0.8514, 0.6142], ["O", 0.1146, 0.6982, 0.97], ["O", 0.3798, 0.4432, 0.6319], ["Si", 0.1267, 0.0031, 0.5523], ["O", 0.1461, 0.1614, 0.6669], ["O", 0.6218, 0.9391, 0.5053], ["O", 0.8655, 0.6793, 0.75], ["Si", 0.8118, 0.6588, 0.794], ["Si", 0.5457, 0.6833, 0.8851], ["O", 0.8591, 0.6426, 0.5831], ["Si", 0.8929, 0.4086, 0.9117], ["O", 0.6386, 0.9513, 0.8147], ["O", 0.0539, 0.7782, 0.7538], ["O", 0.418, 0.9259, 0.4838], ["Al", 0.7205, 0.4834, 0.8452], ["O", 0.0034, 0.1129, 0.9461], ["Si", 0.5511, 0.03, 0.7879], ["Si", 0.4356, 0.3693, 0.5955], ["Si", 0.6851, 0.8451, 0.8378], ["Si", 0.8516, 0.8976, 0.6593], ["O", 0.348, 0.2237, 0.6821], ["Al", 0.6584, 0.1673, 0.9265], ["O", 0.6791, 0.1009, 0.4646], ["O", 0.982, 0.9222, 0.8139], ["O", 0.3049, 0.7971, 0.981], ["Si", 0.0591, 0.7822, 0.5271], ["Si", 0.7382, 0.0013, 0.4928], ["O", 0.4166, 0.1973, 0.9532], ["O", 0.0765, 0.6486, 0.5359], ["O", 0.4135, 0.3825, 0.8842], ["O", 0.1832, 0.5471, 0.7506], ["Si", 0.1388, 0.4857, 0.9027], ["O", 0.025, 0.3657, 0.4978], ["O", 0.2306, 0.5016, 0.9382], ["O", 0.1219, 0.7581, 0.6369], ["O", 0.1754, 0.3945, 0.8706], ["N", 0.221, 0.138, 0.7445], ["O", 0.2265, 0.5737, 0.666], ["O", 0.7158, 0.9004, 0.6661], ["O", 0.1202, 0.0779, 0.0043], ["O", 0.407, 0.974, 0.9616], ["O", 0.547, 0.3034, 0.6945], ["O", 0.0978, 0.379, 0.6923], ["N", 0.5129, 0.9879, 0.7433], ["Al", 0.0889, 0.4345, 0.7408], ["O", 0.804, 0.8652, 0.8629], ["O", 0.7166, 0.7987, 0.5605], ["O", 0.8045, 0.4574, 0.7177], ["Si", 0.1166, 0.0592, 0.7633], ["O", 0.3468, 0.4261, 0.4662], ["O", 0.7073, 0.7435, 0.8053], ["Si", 0.4354, 0.078, 0.9295], ["O", 0.4097, 0.2538, 0.7567], ["O", 0.2175, 0.2515, 0.4989], ["O", 0.5527, 0.6469, 0.5592], ["O", 0.4992, 0.613, 0.7618], ["Si", 0.1423, 0.3362, 0.525], ["O", 0.4992, 0.8599, 0.5606], ["O", 0.4371, 0.0385, 0.8159], ["O", 0.5529, 0.3177, 0.6135], ["O", 0.3779, 0.6062, 0.5088], ["O", 0.0234, 0.6308, 0.6919], ["Al", 0.3043, 0.3714, 0.8474], ["O", 0.8478, 0.6903, 0.912], ["N", 0.0423, 0.0521, 0.5115], ["O", 0.4805, 0.6335, 0.8482], ["O", 0.1106, 0.6021, 0.8783], ["N", 0.2947, 0.2209, 0.8264], ["O", 0.5929, 0.758, 0.6243], ["Si", 0.8911, 0.7629, 0.8723], ["O", 0.0163, 0.0241, 0.7321], ["N", 0.3549, 0.462, 0.8047]]}, "structure_after_r2scan": {"lattice_angstrom": [[11.81, 0.0, 0.0], [0.0, 11.81, 0.0], [0.0, 0.0, 33.168]], "sites_fractional": [["In", 0.9889, 0.96, 0.4568], ["In", 0.2445, 0.2768, 0.438], ["In", 0.0105, 0.5697, 0.4663], ["In", 0.2637, 0.7581, 0.4492], ["In", 0.5053, 0.0017, 0.4403], ["In", 0.7537, 0.2358, 0.4439], ["In", 0.4932, 0.4837, 0.4427], ["In", 0.7616, 0.7652, 0.4323], ["P", 0.1061, 0.3976, 0.4008], ["P", 0.3741, 0.1339, 0.403], ["P", 0.1329, 0.8794, 0.4046], ["P", 0.3818, 0.6288, 0.4014], ["P", 0.629, 0.3672, 0.4006], ["P", 0.8922, 0.1149, 0.4039], ["P", 0.6173, 0.8759, 0.3937], ["P", 0.8889, 0.6244, 0.4017], ["In", 0.0036, 0.253, 0.3581], ["In", 0.2505, 0.0028, 0.3571], ["In", 0.0082, 0.7563, 0.3567], ["In", 0.2483, 0.5005, 0.3577], ["In", 0.5017, 0.2511, 0.3551], ["In", 0.7592, 0.0091, 0.3564], ["In", 0.4949, 0.7444, 0.3532], ["In", 0.7528, 0.5, 0.3571], ["P", 0.125, 0.125, 0.3115], ["P", 0.375, 0.375, 0.3115], ["P", 0.125, 0.625, 0.3115], ["P", 0.375, 0.875, 0.3115], ["P", 0.625, 0.125, 0.3115], ["P", 0.875, 0.375, 0.3115], ["P", 0.625, 0.625, 0.3115], ["P", 0.875, 0.875, 0.3115], ["In", 0.0, 0.0, 0.267], ["In", 0.25, 0.25, 0.267], ["In", 0.0, 0.5, 0.267], ["In", 0.25, 0.75, 0.267], ["In", 0.5, 0.0, 0.267], ["In", 0.75, 0.25, 0.267], ["In", 0.5, 0.5, 0.267], ["In", 0.75, 0.75, 0.267], ["P", 0.125, 0.375, 0.2225], ["P", 0.375, 0.125, 0.2225], ["P", 0.125, 0.875, 0.2225], ["P", 0.375, 0.625, 0.2225], ["P", 0.625, 0.375, 0.2225], ["P", 0.875, 0.125, 0.2225], ["P", 0.625, 0.875, 0.2225], ["P", 0.875, 0.625, 0.2225], ["In", 0.0, 0.25, 0.178], ["In", 0.25, 0.0, 0.178], ["In", 0.0, 0.75, 0.178], ["In", 0.25, 0.5, 0.178], ["In", 0.5, 0.25, 0.178], ["In", 0.75, 0.0, 0.178], ["In", 0.5, 0.75, 0.178], ["In", 0.75, 0.5, 0.178], ["P", 0.125, 0.125, 0.1335], ["P", 0.375, 0.375, 0.1335], ["P", 0.125, 0.625, 0.1335], ["P", 0.375, 0.875, 0.1335], ["P", 0.625, 0.125, 0.1335], ["P", 0.875, 0.375, 0.1335], ["P", 0.625, 0.625, 0.1335], ["P", 0.875, 0.875, 0.1335], ["In", 0.0038, 0.9978, 0.09], ["In", 0.245, 0.2584, 0.0903], ["In", 0.0059, 0.4948, 0.0892], ["In", 0.263, 0.7373, 0.0899], ["In", 0.5135, 0.9872, 0.0884], ["In", 0.7453, 0.254, 0.0891], ["In", 0.4953, 0.503, 0.0882], ["In", 0.7406, 0.7562, 0.0865], ["P", 0.143, 0.3951, 0.0399], ["P", 0.3803, 0.1252, 0.0552], ["P", 0.1383, 0.8692, 0.0513], ["P", 0.39, 0.6331, 0.0398], ["P", 0.6118, 0.3707, 0.0432], ["P", 0.8725, 0.127, 0.0469], ["P", 0.6216, 0.8711, 0.0319], ["P", 0.8732, 0.622, 0.0468], ["In", 0.0303, 0.2343, 0.0139], ["In", 0.2756, 0.9957, 0.009], ["In", 0.9892, 0.765, 0.0102], ["In", 0.2423, 0.5706, 0.9881], ["In", 0.4991, 0.2204, 0.0023], ["In", 0.7553, 0.0147, 0.9948], ["In", 0.4674, 0.773, 0.9767], ["In", 0.7336, 0.5069, 0.0064], ["O", 0.1227, 0.7348, 0.8223], ["Si", 0.5123, 0.3015, 0.8729], ["Si", 0.0297, 0.2377, 0.6709], ["O", 0.7757, 0.0098, 0.5345], ["Si", 0.5649, 0.7307, 0.5747], ["O", 0.1395, 0.9154, 0.9521], ["O", 0.4704, 0.6663, 0.9288], ["Al", 0.4515, 0.5174, 0.8071], ["Si", 0.5903, 0.3092, 0.6561], ["O", 0.8435, 0.4708, 0.6419], ["O", 0.411, 0.0268, 0.5371], ["Si", 0.9385, 0.6951, 0.7185], ["Si", 0.0869, 0.6021, 0.651], ["Si", 0.4551, 0.9064, 0.5198], ["O", 0.8551, 0.5285, 0.4912], ["O", 0.8645, 0.9983, 0.665], ["O", 0.3836, 0.0419, 0.6152], ["O", 0.5994, 0.1127, 0.7824], ["O", 0.0277, 0.0925, 0.7999], ["Si", 0.3963, 0.271, 0.7126], ["Si", 0.7316, 0.5815, 0.9253], ["O", 0.7868, 0.4573, 0.9426], ["O", 0.3043, 0.8406, 0.6112], ["O", 0.1788, 0.3139, 0.7679], ["O", 0.5741, 0.7759, 0.8713], ["O", 0.9837, 0.0023, 0.5845], ["Si", 0.3821, 0.8944, 0.7164], ["Si", 0.179, 0.7825, 0.9449], ["Si", 0.9483, 0.2765, 0.5811], ["O", 0.8049, 0.0701, 0.8098], ["Si", 0.8074, 0.3912, 0.7633], ["O", 0.2041, 0.0484, 0.5649], ["O", 0.2296, 0.6309, 0.5767], ["O", 0.341, 0.2241, 0.5756], ["O", 0.0716, 0.2626, 0.5598], ["Si", 0.2633, 0.4326, 0.7609], ["O", 0.9419, 0.393, 0.7683], ["Si", 0.8904, 0.1146, 0.9096], ["O", 0.7857, 0.3097, 0.4964], ["Si", 0.927, 0.0229, 0.8222], ["O", 0.9727, 0.2689, 0.628], ["O", 0.8829, 0.7888, 0.6896], ["O", 0.6523, 0.1591, 0.9822], ["Si", 0.8864, 0.0648, 0.7068], ["O", 0.2018, 0.7644, 0.8978], ["O", 0.6213, 0.4458, 0.6596], ["Si", 0.4879, 0.516, 0.5339], ["O", 0.3582, 0.7602, 0.7246], ["O", 0.6409, 0.5625, 0.8878], ["Si", 0.3217, 0.4813, 0.6722], ["Si", 0.7309, 0.1329, 0.7745], ["N", 0.2799, 0.9624, 0.6855], ["O", 0.5507, 0.034, 0.9224], ["N", 0.0403, 0.5292, 0.6068], ["N", 0.3327, 0.4008, 0.7151], ["Si", 0.2297, 0.0972, 0.694], ["O", 0.8676, 0.1788, 0.5633], ["O", 0.4093, 0.5842, 0.6803], ["O", 0.9891, 0.779, 0.8824], ["Si", 0.2592, 0.1997, 0.7775], ["Si", 0.1274, 0.5497, 0.5653], ["O", 0.1937, 0.5984, 0.4695], ["Si", 0.3763, 0.105, 0.8476], ["O", 0.8957, 0.7885, 0.5394], ["O", 0.9346, 0.9248, 0.9852], ["N", 0.1847, 0.447, 0.5322], ["O", 0.7561, 0.2674, 0.7753], ["O", 0.4597, 0.8799, 0.6673], ["O", 0.608, 0.2773, 0.9081], ["O", 0.1483, 0.9128, 0.7767], ["O", 0.7248, 0.2742, 0.6577], ["O", 0.9961, 0.421, 0.9239], ["N", 0.7418, 0.491, 0.7932], ["O", 0.9333, 0.0516, 0.8702], ["O", 0.8775, 0.656, 0.8278], ["O", 0.6763, 0.6271, 0.9665], ["O", 0.3415, 0.0494, 0.8919], ["Si", 0.3484, 0.9323, 0.6414], ["O", 0.5708, 0.4897, 0.4966], ["Si", 0.9022, 0.0542, 0.5486], ["Si", 0.2706, 0.5071, 0.4963], ["Si", 0.5751, 0.7997, 0.6663], ["O", 0.5673, 0.7142, 0.7034], ["N", 0.1226, 0.8362, 0.551], ["Si", 0.3329, 0.0877, 0.573], ["Si", 0.4498, 0.6553, 0.72], ["N", 0.8868, 0.401, 0.5641], ["O", 0.7982, 0.907, 0.4665], ["Si", 0.8119, 0.7494, 0.5749], ["O", 0.8197, 0.4247, 0.8685], ["Al", 0.191, 0.7634, 0.596], ["O", 0.4938, 0.1765, 0.8544], ["Si", 0.0422, 0.9999, 0.9691], ["Si", 0.7534, 0.4084, 0.6699], ["O", 0.4438, 0.406, 0.5576], ["O", 0.862, 0.2484, 0.9116], ["O", 0.565, 0.3918, 0.8391], ["Si", 0.898, 0.5067, 0.5993], ["Si", 0.0601, 0.8161, 0.7901], ["O", 0.927, 0.1918, 0.6987], ["Si", 0.8709, 0.4055, 0.5119], ["O", 0.7726, 0.0718, 0.7332], ["Si", 0.1036, 0.7103, 0.8692], ["O", 0.7755, 0.0608, 0.9289], ["O", 0.0238, 0.7702, 0.4764], ["O", 0.8322, 0.8281, 0.6135], ["O", 0.0852, 0.6954, 0.9648], ["O", 0.3533, 0.4035, 0.6319], ["Si", 0.0915, 0.9769, 0.5533], ["O", 0.1217, 0.1342, 0.6658], ["O", 0.5841, 0.9254, 0.4995], ["O", 0.8373, 0.6477, 0.7467], ["Si", 0.786, 0.6258, 0.791], ["Si", 0.5228, 0.655, 0.8846], ["O", 0.8287, 0.618, 0.5849], ["Si", 0.8718, 0.3848, 0.9097], ["O", 0.6126, 0.9144, 0.8092], ["O", 0.0263, 0.7477, 0.7504], ["O", 0.386, 0.8766, 0.4777], ["Al", 0.6965, 0.4551, 0.8434], ["O", 0.9936, 0.1006, 0.9416], ["Si", 0.5214, 0.9977, 0.7861], ["Si", 0.4116, 0.3288, 0.5963], ["Si", 0.6576, 0.812, 0.8345], ["Si", 0.8189, 0.8714, 0.6592], ["O", 0.3266, 0.1884, 0.6824], ["Al", 0.6445, 0.1448, 0.9283], ["O", 0.6619, 0.0904, 0.4655], ["O", 0.9537, 0.8895, 0.8106], ["O", 0.2862, 0.748, 0.9725], ["Si", 0.0242, 0.7601, 0.5259], ["Si", 0.7101, 0.985, 0.4933], ["O", 0.3894, 0.1591, 0.9596], ["O", 0.0444, 0.6224, 0.5325], ["O", 0.391, 0.3494, 0.885], ["O", 0.1577, 0.513, 0.7502], ["Si", 0.1182, 0.4624, 0.9036], ["O", 0.0025, 0.372, 0.494], ["O", 0.2057, 0.479, 0.9406], ["O", 0.1043, 0.7311, 0.6368], ["O", 0.1572, 0.37, 0.8724], ["N", 0.1954, 0.1079, 0.7442], ["O", 0.2013, 0.5384, 0.6636], ["O", 0.6852, 0.8761, 0.6694], ["O", 0.1151, 0.081, 0.0004], ["O", 0.3884, 0.9404, 0.9638], ["O", 0.5245, 0.2699, 0.6961], ["O", 0.0744, 0.3482, 0.6928], ["N", 0.4726, 0.9606, 0.7425], ["Al", 0.0644, 0.3992, 0.7416], ["O", 0.7765, 0.8352, 0.8591], ["O", 0.686, 0.7698, 0.5565], ["O", 0.7827, 0.4217, 0.7163], ["Si", 0.0891, 0.0296, 0.7618], ["O", 0.3328, 0.416, 0.4652], ["O", 0.6792, 0.7059, 0.804], ["Si", 0.4188, 0.0478, 0.9321], ["O", 0.3846, 0.221, 0.7577], ["O", 0.1854, 0.2356, 0.4926], ["O", 0.5439, 0.6, 0.5658], ["O", 0.4697, 0.5861, 0.7608], ["Si", 0.1147, 0.3227, 0.5194], ["O", 0.4691, 0.807, 0.5518], ["O", 0.4158, 0.0057, 0.818], ["O", 0.526, 0.274, 0.6151], ["O", 0.3771, 0.58, 0.5129], ["O", 0.9977, 0.6014, 0.6892], ["Al", 0.2829, 0.3411, 0.8477], ["O", 0.8278, 0.6619, 0.9076], ["N", 0.0076, 0.0271, 0.5132], ["O", 0.4534, 0.6017, 0.8492], ["O", 0.0906, 0.5796, 0.8799], ["N", 0.2741, 0.189, 0.8278], ["O", 0.5668, 0.744, 0.6223], ["Si", 0.8666, 0.7351, 0.8677], ["O", 0.9894, 0.9992, 0.7299], ["N", 0.3298, 0.4319, 0.805]]}, "definitions": "The barrier for holes is the channel's valence edge less the insulator's, and that for electrons is the insulator's conduction edge less the channel's. By our own rule, the glass's valence edge passes over one filled level for every 20 anions, which in oxides usually puts it 0.2 to 0.7 eV under the highest, and with nitrogen can put it further. Its conduction edge passes over up to as many empty levels that are spread over fewer than ten atoms.", "run_times": ["r²SCAN and HSE06 on the channel's crystal in our DFT code (8 atoms): 28 s on 16 vCPUs (AMD EPYC).", "melt, quench and vibrations of the glass with PET-MAD, 6 runs (117 atoms): 2,857 to 3,039 s each on 4 vCPUs (AMD EPYC).", "r²SCAN relaxation of the glass in our DFT code, 6 runs (117 atoms): 100 to 266 s each on 16 vCPUs (AMD EPYC, Intel Xeon).", "levels of the glass in our DFT code, once with HSE06 and twice with dielectric-dependent PBE0, 6 runs (117 atoms): 205 to 927 s each on 16 vCPUs (AMD EPYC, Intel Xeon).", "melt and quench of the insulator on the channel with PET-MAD, 10 runs (265 atoms): 880 to 2,311 s each on 16 vCPUs (AMD EPYC, Intel Xeon).", "r²SCAN relaxation of the stack in our DFT code, 10 runs (265 atoms): 203 to 427 s each on 16 vCPUs (AMD EPYC, Intel Xeon)."]}